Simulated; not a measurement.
{"formula": "La2SeF4", "space_group": "R-3m", "property": "refractive index and optical absorption", "method": {"name": "r²SCAN by independent particles, moved to HSE06's gap, without excitons, local fields, phonons or spin–orbit coupling", "program": "dft", "known_error": "In our tests on 54 crystals with direct gaps over 1.2 eV, it missed the refractive index measured below the gap by 3% on average, while Abbe numbers were about a quarter too high, and absorption near the edge was often only half the measured."}, "notes": ["r²SCAN misplaces the f levels of La, so the transitions from or to them are unreliable.", "Coordinates of k are in the reciprocal axes of the conventional cell.", "The remaining notes are on the crystal's structure and ground state.", "The gap of a halide in r²SCAN is typically 25 to 35% too narrow, by our tests."], "caution": "Some of these results are doubtful; see the notes after them.", "values": {"refractive_index_at_long_wavelengths": 2.0, "electronic_permittivity": 3.98, "refractive_index_at_589_nm": 2.05, "refractive_index_at_589_nm_by_polarisation": {"across c": 2.05, "along c": 2.06}, "birefringence_at_long_wavelengths": 0.01, "birefringence_at_589_nm": 0.008, "abbe_number": 24, "onset_of_direct_absorption_at_1_per_μm_eV": 4.27, "onset_above_band_gap_eV": 0.01, "onset_of_direct_absorption_at_10_per_μm_eV": 4.51, "direct_absorption_at_589_nm_per_μm": 0, "efficiency_of_an_ideal_solar_cell_0.5_μm_thick_by_direct_absorption_percent": 0.0}, "structure": {"cell": {"a": 4.186, "c": 23.311}, "sites": [["La", "6c", 0, 0, 0.2429], ["Se", "3a", 0, 0, 0], ["F", "6c", 0, 0, 0.1389], ["F", "6c", 0, 0, 0.4317]], "relaxed_in": "r²SCAN", "starting_structure": "a calculated one, made by putting other elements into a structure from the Materials Project or the Crystallography Open Database and relaxing it with the learned potential PET-OMat"}, "ground_state": {"method": "r²SCAN", "program": "dft", "energy_above_hull_meV_per_atom": 0, "magnetic_order": "none"}, "notes_on_the_results": {"notes": ["Every transition is moved up by 0.87 eV, which makes the least direct gap 4.26 eV, as in HSE06. That is also its band gap.", "The transition across r²SCAN's least direct gap, at the zone-boundary point k = (0, 0, 1.5), is allowed: its Kane energy 2|p|²/m is 1.28 eV, as a mean over polarisations (1.9 across c and 0.00 along c). That is summed over the 2 transitions within about 0.03 eV of the lowest.", "Some polarisation reaches 1 per μm at 4.26 eV, and at 4.48 eV all of them do, a spread of 0.22 eV. By axis, it is first reached at 4.26 eV across c and 4.48 eV along c.", "Up to 11 eV, the mean ε₂, smoothed, has peaks of 3.1 at 5.3 eV and 7.3 at 7.4 eV.", "Spin–orbit coupling, which is left out, narrows the least direct gap by 0.14 eV, and may move the onsets by as much.", "The onsets share the error of HSE06's gap. In our tests on crystals other than halides to which it gave 4 to 6 eV, HSE06 missed 14 measured band gaps by 0.4 eV on average, nearly always too narrow, and 28 edges of absorption by as much, either way."]}, "run_times": {"this_property": ["HSE06 single point with band energies (7 atoms, 49 k-points, bands at 4 k-points): 8 s on 16 vCPUs (AMD EPYC).", "r²SCAN single point with independent-particle optics, 2 runs (7 atoms, 196 k-points): 7 s (1 k-point for the optics, 37 empty bands) and 4.3 min (49 empty bands) on 4 vCPUs (AMD EPYC).", "Together these used 20 vCPU-minutes."]}}